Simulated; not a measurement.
{"formula": "BaIr4S8", "space_group": "C2/m", "property": "Seebeck coefficient against doping and temperature", "of": {"carriers": "electrons"}, "method": {"name": "Boltzmann equation at a constant relaxation time, on HSE06's bands with spin–orbit coupling, as our own script fitted them to its levels and r²SCAN's", "program": "The DFT code and BoltzTraP2 26.3.1", "known_error": "In our only tests with gaps over 1 eV in r²SCAN, on three oxides and TiCoSb, whose gaps reach 2.2 eV, it fell short of all 14 measured coefficients, typically by a third. Our checks add no k-points between the lines that a note describes, so a value can occasionally be off by several times what they show, above all where many bands cross near an edge, as in a supercell."}, "notes": ["Each mass is that of one parabolic band with as many electrons and the same conductivity or Seebeck coefficient.", "The values without an axis are for grains of all orientations side by side. In so low a symmetry the axes are the conductivity's principal ones, which are found anew at each doping and temperature.", "While one sign of carrier conducts, the coefficient depends on how the relaxation time changes with energy, and not on its length. The second set of values has scattering in proportion to the density of states, which in doped crystals missed measurements by more, nearly always falling short, and sometimes had the wrong sign.", "The highest power factor is sought among the dopings of 10¹⁷ to 10²¹ per cm³ that give the coefficient the carriers' own sign, and leave the Fermi level within 0.5 eV of the gap.", "Doping only moves the Fermi level in the static crystal's bands, which is crude at 10²¹ per cm³. Phonon drag and polarons are left out, and whether the crystal can be so doped or so heated isn't calculated.", "The remaining notes are on the crystal's structure and ground state.", "The gap in r²SCAN is typically 20 to 30% too narrow, by our tests."], "structure": {"cell": {"a": 15.326, "b": 3.638, "c": 11.002, "beta": 128.4}, "sites": [["Ba", "2a", 0, 0, 0], ["Ir", "4i", 0.1324, 0, 0.4658], ["Ir", "4i", 0.3357, 0, 0.1819], ["S", "4i", 0.0477, 0, 0.761], ["S", "4i", 0.2954, 0, 0.9309], ["S", "4i", 0.3341, 0, 0.6493], ["S", "4i", 0.3949, 0, 0.4291]], "relaxed_in": "r²SCAN", "starting_structure": "a calculated one from the Alexandria database"}, "values": {"net_doping_per_cm3": [1e+18, 1e+19, 1e+20, 1e+21], "seebeck_coefficient_microvolt_per_K": {"300 K": [-601, -404, -210, -71], "600 K": [-692, -494, -298, -118], "900 K": [-732, -534, -337, -142]}, "seebeck_coefficient_with_scattering_by_density_of_states_microvolt_per_K": {"300 K": [-564, -365, -168, 7], "600 K": [-635, -437, -240, -52], "900 K": [-683, -486, -288, -94]}, "seebeck_coefficient_by_axis_microvolt_per_K": {"best conducting": {"300 K": [-597, -399, -206, -62], "600 K": [-684, -485, -289, -108], "900 K": [-724, -527, -329, -134]}, "second": {"300 K": [-593, -395, -204, -76], "600 K": [-691, -493, -298, -117], "900 K": [-729, -532, -334, -138]}, "third": {"300 K": [-622, -424, -228, -79], "600 K": [-706, -508, -311, -133], "900 K": [-746, -548, -350, -157]}}, "conductivity_over_relaxation_time_1e18_per_ohm_m_s": {"300 K": [0.014, 0.14, 1.4, 9.8], "600 K": [0.0096, 0.096, 0.93, 6.9], "900 K": [0.0065, 0.064, 0.63, 5.0]}, "conductivity_over_relaxation_time_by_axis_1e18_per_ohm_m_s": {"best conducting": {"300 K": [0.018, 0.18, 1.7, 12], "600 K": [0.012, 0.12, 1.1, 8.0], "900 K": [0.0076, 0.076, 0.74, 5.7]}, "second": {"300 K": [0.014, 0.14, 1.4, 10], "600 K": [0.0096, 0.096, 0.93, 7.0], "900 K": [0.0064, 0.064, 0.63, 5.0]}, "third": {"300 K": [0.0094, 0.094, 0.97, 7.6], "600 K": [0.0074, 0.074, 0.72, 5.7], "900 K": [0.0053, 0.053, 0.52, 4.4]}}, "undoped_seebeck_coefficient_microvolt_per_K": {"900 K": -8}, "undoped_seebeck_coefficient_with_scattering_by_density_of_states_microvolt_per_K": {"900 K": null}, "undoped_seebeck_coefficient_by_axis_microvolt_per_K": {"best conducting": {"900 K": 46}, "second": {"900 K": 168}, "third": {"900 K": -475}}, "undoped_conductivity_over_relaxation_time_1e18_per_ohm_m_s": {"900 K": 0.00032}, "undoped_conductivity_over_relaxation_time_by_axis_1e18_per_ohm_m_s": {"best conducting": {"900 K": 0.00039}, "second": {"900 K": 0.00039}, "third": {"900 K": 0.00019}}, "undoped_carriers_of_each_sign_per_cm3": {"900 K": 2.6e+16}, "fermi_level_above_the_conduction_band_bottom_eV": {"300 K": [-0.12, -0.06, 0.01, 0.12], "600 K": [-0.31, -0.19, -0.06, 0.08], "900 K": [-0.52, -0.34, -0.16, 0.04]}, "conductivity_mass_in_electron_masses": {"300 K": [2.0, 2.0, 2.1, 2.9], "600 K": [2.9, 2.9, 3.0, 4.1], "900 K": [4.4, 4.4, 4.5, 5.6]}, "seebeck_mass_in_electron_masses": {"300 K": [2.3, 2.3, 2.3, 2.4], "600 K": [2.3, 2.3, 2.3, 2.2], "900 K": [2.1, 2.1, 2.1, 1.9]}, "highest_power_factor_over_relaxation_time_1e10_W_per_m_K2_s": {"300 K": 6.6, "600 K": 12, "900 K": 11}, "doping_at_that_power_factor_per_cm3": {"300 K": 2e+20, "600 K": 4e+20, "900 K": 5e+20}, "seebeck_coefficient_at_that_power_factor_microvolt_per_K": {"300 K": -152, "600 K": -180, "900 K": -194}, "gap_of_these_bands_eV": 1.61}, "ground_state": {"method": "r²SCAN", "program": "dft", "energy_above_hull_meV_per_atom": 0, "magnetic_order": "none"}, "notes_on_the_results": {"notes": ["The bands are r²SCAN's, corrected by a fit to HSE06's own levels at 41 k-points. Near the edges the fit misses a point that is left out of it by about 8 meV, on average.", "The bands have a gap of 1.61 eV, against a gap of 1.06 eV in r²SCAN with spin–orbit coupling.", "Within 0.3 eV of their bottom, the conduction bands have minima at Γ (one valley) and at a point near k = (0.01, 0.38, −0.5) (2 valleys, 0.14 eV higher). Here k is in the reciprocal axes of the conventional cell. Valleys with a barrier of under 15 meV between them count as one. Where two bands cross, the interpolation can make the crossing look like a valley.", "The sums count the calculated bands' states within 1.2 eV of the band edges, with BoltzTraP2's limit on the Fermi function's argument (fd._FD_XMAX) set to 60. For the second set, our script finds the mean squared velocity at each energy in bins of 0.005 meV, on up to eight randomly shifted k-meshes.", "BoltzTraP2 interpolated the bands from 476 k-points that symmetry leaves distinct, and misses further points near the edges by about 1 meV. The crystal's lattice planes lie up to 8.6 Å apart, so each k-point near a band edge was put on a line of 12 across the zone, at right angles to those planes. As a check, the sums were repeated with lines of half as many, and with a Fourier series that is smoother from one line to the next, each time with other random shifts. That changes the given tables of Seebeck coefficients and conductivities by 2% or less, with a coefficient's size taken as at least 86 μV/K and at most 500. Any that it changes by over 5%, or doesn't give, is null, as is an axis's coefficient wherever its conductivity is. So is any mass or power factor that rests on one, or itself changes by over 10%, or whose best doping isn't settled.", "The undoped values hang on the gap, and the coefficient above all on the assumption that electrons and holes have the same relaxation time. At 900 K they hold only for a perfect crystal, since a real one's defects can outnumber so few carriers. At 300 and 600 K so few carriers cross the gap that they aren't given."]}, "run_times": {"this_property": ["r²SCAN+SOC single point with band energies, 5 runs (13 atoms, 48 k-points): from 9 s (bands at 11 k-points) to 35 s (bands at 73 k-points) on 16 vCPUs (AMD EPYC), summing to 1.8 min.", "Gaussian-process model of a hybrid's correction to the bands, 3 runs: 1 to 2 s each on 4 vCPUs (AMD EPYC), summing to 5 s.", "HSE06+SOC single point with band energies, 2 runs (13 atoms, 24 k-points, light settings): 89 s (bands at 12 k-points) and 2.4 min (bands at 18 k-points) on 16 vCPUs (AMD EPYC).", "r²SCAN+SOC single point with band energies, 3 runs (13 atoms, 48 k-points, bands at 108 k-points): 68 to 91 s each on 16 vCPUs (Intel Xeon), summing to 4.0 min.", "BoltzTraP2, band interpolation and Boltzmann transport, 3 runs (13 atoms, 11 bands): from 10 s (242 irreducible k-points) to 13 s (476 irreducible k-points) on 4 vCPUs (AMD EPYC), summing to 34 s.", "BoltzTraP2, band interpolation and search for valleys (13 atoms, 11 bands, 158 irreducible k-points): 2 s on 4 vCPUs (AMD EPYC).", "Together these used 2.6 vCPU-hours."]}}